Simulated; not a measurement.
{"title": "AsH₃(g) → AsH₂* + H*, at an adatom and the nearest rest atom (bare Ga and bare N) on GaN(000-1)-2×2 with Ga adatoms", "sort": "dissociative adsorption", "process": "epitaxy on GaN from the vapour, or its doping, pretreatment or contamination", "equation": "AsH₃(g) → AsH₂* + H*", "surface": "GaN(000-1)-2×2 with Ga adatoms: the face that ends in N, with one adatom over a hollow and one rest atom in each 2×2 unit. It is clean. The site is an adatom and the nearest rest atom (Ga and N), which are bare. In the equation, * marks a group on the surface.", "molecules": ["arsine"], "series": [{"series": "dissociative adsorption, as the reaction changes (crystal: GaN; face: (000-1)-2×2 with metal adatoms; cover of the other sites: none; at an adatom and the nearest rest atom (bare Ga and bare N))", "what_changes": "the reaction", "here": "AsH₃(g) → AsH₂* + H*"}, {"series": "dissociative adsorption, as the face changes (reaction: AsH₃(g) → AsH₂* + H*; crystal: GaN; cover of the other sites: none)", "what_changes": "the face", "here": "(000-1)-2×2 with metal adatoms, at an adatom and the nearest rest atom (bare Ga and bare N)"}, {"series": "dissociative adsorption, as the crystal changes (reaction: AsH₃(g) → AsH₂* + H*; face: (000-1)-2×2 with metal adatoms; cover of the other sites: none; site: an adatom and the nearest rest atom)", "what_changes": "the crystal", "here": "GaN, at an adatom and the nearest rest atom (bare Ga and bare N)"}], "method": {"slab": "The slab has 8 atomic layers, and was built at the bulk's r²SCAN+rVV10 lattice constants. Its lowest two layers are held, as is the underside's ending of H on three dangling bonds in four and NH₃ on the fourth. The top's reconstruction and cover were chosen, and weren't tested against others. For this record DFT relaxed all but the 45 held atoms of the slab's 120 (Ga₅₁N₅₁H₁₈), in a periodic cell of 11.01 by 11.01 Å at 120° (1.05 nm²) that is 27.5 Å high.", "dft": "Plane-wave PAW DFT in our DFT code, with a cutoff of 510 eV (around which the plane waves fade out), a 2×2 mesh of k-points shifted from Γ by 0.5 and 0.5 of a step, Gaussian smearing of 0.02 eV and a dipole correction. Each gas is one molecule in a box, at the same cutoff. Structures were converged on r²SCAN+rVV10's own forces, to 0.03 eV/Å unless a doubt says otherwise, by our optimiser, in which a learned potential only chooses the next point. Each energy is then a single point with a search for lower electronic states, magnetic ones included. The values in HSE06-D3(BJ), rev-vdW-DF2 and RPBE are such single points on r²SCAN+rVV10's structures, and not those methods' own minima or saddles. RPBE has no dispersion term, so can put a state that dispersion binds, as it does a large adsorbed molecule, far too high.", "search": "Paths were searched with the potential PET-MAD (PET-MAD-S 1.6, learned from r²SCAN without spin), with D3(BJ) added. From 2 choices of reacting atoms it relaxed 97 poses with the bonds half made, tried to climb from 5 of them to saddles, and drove the bonds from 10 other starts, and found 10 paths, repeats included. The choices were of these sorts: AsH₂ goes to the Ga adatom and H to the N rest atom; AsH₂ goes to the N rest atom and H to the Ga adatom. One of the lowest paths was then tried in DFT. A lower path, or another reaction altogether, may exist. Any barrier between the gas and the path's start wasn't searched for in DFT.", "zero_point_terms": "They are harmonic, from the vibrations of 12 atoms at and around the reacting bonds, with all the others held. Each is for r²SCAN+rVV10's own states, and needn't suit a method whose value is between others."}, "known_errors": ["This sort of step missed our check against measurements. Against 3 measured activation energies of hydrides' and HCl's sticking on Si(001) and Ge(001), with zero-point terms added and the lowest of our mechanisms for each, r²SCAN+rVV10 was off by 0.33 eV on average (98% of their mean size), and too low in each. On the same structures the error was 0.26 eV (77%) in HSE06-D3(BJ), 0.21 eV (62%) in rev-vdW-DF2, 0.19 eV (57%) in RPBE. An apparent activation energy of sticking is only a rough measure of the saddle's energy from the gas.", "In 94 random steps of this kind, a second search with two to four times the tries found a path more than 0.1 eV lower, or one with no barrier, in 6, where barriers averaged 1.0 eV. Six slower ones hadn't ended, and neither search can find a mechanism that wasn't among its routes.", "On our structures, mostly of non-metals, VASP's single points repeated 133 of r²SCAN+rVV10's barriers to 0.008 eV on average (1% of their mean size), and 159 reaction energies to 0.012 eV (1%). A finer k-mesh moved such values by under 0.01 eV on average (under 1%), and by 0.17 eV at most.", "Energies are electronic ones, extrapolated to no smearing, with no zero-point, thermal or entropy terms and no spin–orbit coupling. They hold for this slab and coverage, and the slab's size wasn't varied for this case."], "reacting_bonds": {"site_and_mechanism": "AsH₂ goes to the Ga adatom and H to the N rest atom", "bonds_to_form": ["As121–Ga119", "H122–N4"], "bonds_to_break": ["As121–H122"]}, "outcome": "No barrier was found along this path. DFT followed it downhill to the reacted state. It starts 0.25 eV below the reactants apart, with the gas's nearest atom 3.3 Å from one of the surface's. The gas can also stay whole, as the adsorbed complex, and the barrier from that is unknown.", "values": [{"quantity": "barrier from the path's start to its end", "definition": "No saddle was found, in r²SCAN+rVV10. The other methods didn't test that.", "eV": {"r²SCAN+rVV10": 0.0}}, {"quantity": "adsorption energy", "definition": "The energy of the adsorbed complex less that of the reactants apart. It's negative where the gas binds, before it reacts. Only places near the reacting sites were searched.", "eV": {"r²SCAN+rVV10": -0.78, "HSE06-D3(BJ)": -0.91, "rev-vdW-DF2": -0.57, "RPBE": -0.29}, "agreement": "The slab's 3 methods with dispersion agree on the sign, and span 0.34 eV, or 44% of r²SCAN+rVV10's value. RPBE, without dispersion, has the same sign as r²SCAN+rVV10.", "zero_point_term_to_add_eV": {"r²SCAN+rVV10": 0.05}}, {"quantity": "reaction energy", "definition": "The energy of the path's end less that of the reactants apart. It's negative where the step releases energy. The product is the minimum in which this path ends, and may not be the lowest.", "eV": {"r²SCAN+rVV10": -3.42, "HSE06-D3(BJ)": -3.71, "rev-vdW-DF2": -3.17, "RPBE": -2.94}, "agreement": "The slab's 3 methods with dispersion agree on the sign, and span 0.54 eV, or 16% of r²SCAN+rVV10's value. RPBE, without dispersion, has the same sign as r²SCAN+rVV10.", "zero_point_term_to_add_eV": {"r²SCAN+rVV10": 0.16}}], "states": {"about": "All of these are r²SCAN+rVV10's, unless a key names another method. An atom's number is its place in the cell, and a bonded neighbour is any atom within about 1.3 times the sum of the covalent radii, which at a saddle can be a mere contact. Energies count from the surface before the step, with any arriving gas far away. Stiff vibrations are the harmonic ones above 1300 cm⁻¹, of the atoms around the reacting bonds alone. A slab's gap and edges are those of the whole thin slab at its k-points, surface states and underside included, so they aren't the material's own. Those points omit Γ, so they can overstate even the slab's gap, and serve only to compare states. Where a molecule has no bound empty level, its LUMO is a state of its box. The dipole is the whole cell's, and is positive where its positive end is on top.", "in_order": [{"state": "the surface before the step", "is": "a minimum", "bonded_neighbours_Å": {"N4": "Ga16 1.85, Ga13 1.85, Ga18 1.85", "Ga119": "N5 1.95, N8 1.95, N10 1.95"}, "bader_charges_e": {"N4": -1.61, "Ga119": 1.39}, "gap_eV": {"r²SCAN+rVV10": 1.23, "HSE06-D3(BJ)": 1.93}, "band_edges_from_the_vacuum_eV": {"r²SCAN+rVV10": {"highest_filled": -5.01, "lowest_empty": -3.78}, "HSE06-D3(BJ)": {"highest_filled": -5.23, "lowest_empty": -3.3}}, "dipole_e_Å": -0.21}, {"state": "the arriving gas", "is": "a molecule of AsH₃", "lengths_Å": {"As121–H122": 1.52}, "stiff_vibrations_per_cm": [2189, 2204, 2204], "bonded_neighbours_Å": {"As121": "H124 1.52, H123 1.52, H122 1.52", "H122": "As121 1.52"}, "bader_charges_e": {"As121": 0.75, "H122": -0.25}, "homo_lumo_gap_eV": {"r²SCAN+rVV10": 6.79, "HSE06-D3(BJ)": 6.85}}, {"state": "the adsorbed complex", "is": "a minimum off the path, the lowest that was found with the gas whole, which may lie at another site", "energy_eV": -0.78, "lengths_Å": {"As121–H122": 1.5, "As121–Ga120": 2.53, "As121–N11": 3.65}, "stiff_vibrations_per_cm": [2234, 2277, 2291], "bonded_neighbours_Å": {"N11": "Ga120 1.97, Ga24 1.98, Ga13 1.99, Ga21 1.99", "Ga120": "N9 1.95, N1 1.95, N11 1.97, As121 2.53", "As121": "H124 1.50, H122 1.50, H123 1.50, Ga120 2.53", "H122": "As121 1.50"}, "bader_charges_e": {"N11": -1.64, "Ga120": 1.48, "As121": 0.78, "H122": -0.18, "sum over the atoms from the gas": 0.21}, "gap_eV": {"r²SCAN+rVV10": 1.21, "HSE06-D3(BJ)": 1.85}, "dipole_e_Å": 0.54, "other_bonds_since_the_reactants": "Ga120–As121 formed"}, {"state": "the path's start", "is": "no minimum, but the point from which DFT's free relaxation began, as the potential's search placed it", "energy_eV": -0.25, "lengths_Å": {"As121–Ga119": 3.85, "H122–N4": 3.34, "As121–H122": 1.51}}, {"state": "the path's end", "is": "a minimum", "energy_eV": -3.42, "lengths_Å": {"As121–Ga119": 2.4, "H122–N4": 1.02, "As121–H122": 4.48}, "stiff_vibrations_per_cm": [2173, 2186, 3472], "bonded_neighbours_Å": {"N4": "H122 1.02, Ga16 1.92, Ga13 1.92, Ga18 1.94", "Ga119": "N10 2.04, N8 2.09, N5 2.09, As121 2.40", "As121": "H124 1.52, H123 1.52, Ga119 2.40", "H122": "N4 1.02"}, "bader_charges_e": {"N4": -1.48, "Ga119": 1.31, "As121": 0.28, "H122": 0.37, "sum over the atoms from the gas": 0.17}, "gap_eV": {"r²SCAN+rVV10": 1.1, "HSE06-D3(BJ)": 1.82}, "dipole_e_Å": -0.39}]}, "structures": {"about": "Positions in Å of the reacting groups and the atoms that hold them, with the vacuum along +z. The slab is periodic in its plane, so two bonded atoms may be printed a cell apart. The minima and saddles are r²SCAN+rVV10's.", "the path's start": "N4 4.59 1.58 16.65; N5 1.90 3.27 16.73; N8 4.47 4.75 16.73; N10 1.90 6.23 16.74; Ga13 3.73 0.10 15.96; Ga16 6.30 1.58 15.96; Ga18 3.73 3.07 15.95; Ga119 2.76 4.74 17.69; As121 3.32 2.58 20.82; H122 3.97 1.55 19.94; H123 2.27 1.61 21.32; H124 4.24 2.29 21.99", "the path's end": "N4 4.58 1.60 16.57; N5 1.90 3.28 16.75; N8 4.46 4.76 16.75; N10 1.90 6.24 16.74; Ga13 3.69 0.04 15.92; Ga16 6.38 1.59 15.91; Ga18 3.66 3.20 15.94; Ga119 2.73 4.80 17.93; As121 2.77 4.65 20.32; H122 4.58 1.60 17.58; H123 1.27 4.88 20.34; H124 3.04 6.14 20.41"}, "run_times": ["relaxations with the learned potential PET-MAD and D3(BJ) (120 atoms): 26 s on 8 vCPUs (Intel Xeon).", "search for the step's paths with the learned potential PET-MAD and D3(BJ) (124 atoms): 1,831 s on 16 vCPUs (AMD EPYC).", "r²SCAN+rVV10 relaxation in our DFT code, with the learned potential PET-MAD choosing the steps, 4 runs (120 to 124 atoms): 55 to 694 s each on 16 vCPUs (AMD EPYC, Intel Xeon).", "r²SCAN+rVV10 single point in our DFT code, with a search for lower electronic states, 6 runs (120 to 124 atoms): 111 to 209 s each on 16 vCPUs (AMD EPYC, Intel Xeon, Intel Xeon 6975P-C).", "r²SCAN+rVV10 relaxation of a molecule in our DFT code, with the learned potential PET-MAD choosing the steps (4 atoms): 14 s on 8 vCPUs (AMD EPYC).", "r²SCAN+rVV10 single point of a molecule in our DFT code, with a search for lower electronic states (4 atoms): 15 s on 8 vCPUs (AMD EPYC).", "r²SCAN+rVV10 search for saddles and their ends in our DFT code, with the learned potential PET-MAD choosing the steps (124 atoms): 426 s on 16 vCPUs (AMD EPYC).", "rev-vdW-DF2 single point of a molecule in our DFT code, with a search for lower electronic states (4 atoms): 11 s on 8 vCPUs (AMD EPYC).", "RPBE single point of a molecule in our DFT code, with a search for lower electronic states (4 atoms): 7 s on 8 vCPUs (AMD EPYC).", "HSE06-D3(BJ) single point of a molecule in our DFT code, with a search for lower electronic states (4 atoms): 12 s on 8 vCPUs (AMD EPYC).", "rev-vdW-DF2 single point in our DFT code, with a search for lower electronic states (120 atoms): 91 s on 16 vCPUs (AMD EPYC).", "RPBE single point in our DFT code, with a search for lower electronic states (120 atoms): 56 s on 16 vCPUs (AMD EPYC).", "HSE06-D3(BJ) single point in our DFT code, with a search for lower electronic states (120 atoms): 28 s on one H200.", "rev-vdW-DF2 single points on 2 structures in our DFT code, with a search for lower electronic states (124 atoms): 427 s on 16 vCPUs (AMD EPYC 9755).", "RPBE single points on 2 structures in our DFT code, with a search for lower electronic states (124 atoms): 332 s on 16 vCPUs (AMD EPYC 9755).", "HSE06-D3(BJ) single points on 2 structures in our DFT code, with a search for lower electronic states (124 atoms): 1,915 s on 16 vCPUs (AMD EPYC).", "r²SCAN+rVV10 force constants by finite differences in our DFT code, 3 runs (120 to 124 atoms): 914 to 1,573 s each on 16 vCPUs (AMD EPYC, AMD EPYC 9755).", "r²SCAN+rVV10 force constants by finite differences in our DFT code (4 atoms): 38 s on 8 vCPUs (AMD EPYC)."]}